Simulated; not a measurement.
{"formula": "Cs3PaTe8", "space_group": "I-42m", "property": "refractive index and optical absorption", "method": {"name": "r²SCAN+rVV10 by independent particles, moved to HSE06's gap, without excitons, local fields, phonons or spin–orbit coupling", "program": "dft", "known_error": "In our tests on 54 crystals with direct gaps over 1.2 eV, it missed the refractive index measured below the gap by 3% on average, while Abbe numbers were about a quarter too high, and absorption near the edge was often only half the measured."}, "notes": ["The onsets share the error of HSE06's gap. In our three tests on gaps that end in an empty f level, HSE06 without spin–orbit coupling lay 0 to 1.1 eV above the measured optical gap.", "Coordinates of k are in the reciprocal axes of the conventional cell.", "The remaining notes are on the crystal's structure and ground state.", "Few compounds of Pa have been made, so a missing competing phase is likelier than usual.", "Without spin–orbit coupling, a narrow gap in r²SCAN+rVV10 of a compound of Sb, Te, Hg or Tl can be too wide as well as too narrow.", "With spin–orbit coupling a gap in r²SCAN+rVV10 is usually too narrow, so it needn't be nearer the real one than the gap without."], "caution": "Some of these results are doubtful; see the notes after them.", "structure": {"cell": {"a": 9.763, "c": 11.075}, "sites": [["Cs", "2a", 0, 0, 0], ["Cs", "4d", 0, 0.5, 0.25], ["Pa", "2b", 0, 0, 0.5], ["Te", "8i", 0.1377, 0.1377, 0.2852], ["Te", "8i", 0.2254, 0.2254, 0.5089]], "relaxed_in": "r²SCAN+rVV10", "starting_structure": "a calculated one from the Alexandria database"}, "values": {"refractive_index_at_long_wavelengths": 2.58, "electronic_permittivity": 6.68, "refractive_index_at_589_nm": 2.91, "refractive_index_at_589_nm_by_polarisation": {"across c": 2.75, "along c": 3.23}, "birefringence_at_long_wavelengths": 0.459, "birefringence_at_589_nm": 0.48, "abbe_number": null, "onset_of_direct_absorption_at_1_per_μm_eV": 1.71, "onset_above_band_gap_eV": 0.15, "onset_of_direct_absorption_at_10_per_μm_eV": 2.15, "direct_absorption_at_589_nm_per_μm": 9.2, "efficiency_of_an_ideal_solar_cell_0.5_μm_thick_by_direct_absorption_percent": 26.0}, "ground_state": {"method": "r²SCAN+rVV10", "program": "dft", "energy_above_hull_meV_per_atom": 24, "magnetic_order": "none"}, "notes_on_the_results": {"notes": ["Every transition is moved up by 0.58 eV, which makes the least direct gap 1.62 eV, as in HSE06. The band gap in HSE06 is 1.56 eV, and without phonons nothing is absorbed between the two.", "The transition across r²SCAN+rVV10's least direct gap, at the zone-boundary point k = (0.5, 0.5, 0), is forbidden or nearly so: its Kane energy 2|p|²/m is under 0.01 eV. The first transition at that point whose mean Kane energy is 1 eV or more lies 1.72 eV higher.", "The polarisations' onsets lie close together: their spread, from where one reaches 1 per μm to where all do, is 0.06 eV.", "Up to 9 eV, the mean ε₂, smoothed by 0.1 eV, has peaks of 3.0 at 2.4 eV, 8.6 at 3.5 eV and 7.3 at 5.8 eV.", "Light of 589 nm lies above the direct gap, so the index there is the real part of a complex one, which we haven't tested and which can change fast with the wavelength. The mean index doesn't rise from 656 nm to 486, where it is 3.06 and 2.72, so it has no Abbe number.", "The mean indices, the absorption, its onsets and the efficiency are from n and k averaged over the three principal polarisations, whose permittivities are the eigenvalues of the complex tensor. The electronic permittivity is the mean of those eigenvalues in the static limit, and so needn't be the mean index squared. At 589 nm the three polarisations have indices of 2.75, 2.75 and 3.23, and coefficients 4πk/λ of 10, 10 and 7.2 per μm. Where the polarisations differ much, a real film or powder can be far from their mean, depending on its grains' size and orientation.", "Sunlight (AM1.5G) offers 27.0 mA/cm² above the band gap of 1.56 eV, of which a film 500 nm thick on a mirror, with no reflection at its front, absorbs 22.5 by direct transitions. With only the radiative loss of a perfect absorber with that gap, a film's efficiency would be 26.0%.", "Local fields, which are strong in a molecule or a molecular ion, would lower the index most along its bonds, and can halve the birefringence. If p, d or f levels of Pa and Te form a band edge, spin–orbit coupling mixes them, which can brighten a weak or forbidden transition, though not one that parity forbids. r²SCAN+rVV10 misplaces the f levels of Pa, so the transitions from or to them are unreliable.", "Spin–orbit coupling, which is left out, narrows the least direct gap by 0.12 eV, and may move the onsets by as much."]}, "run_times": {"this_property": ["HSE06 single point with band energies (12 atoms, 3×3×3 k-mesh, bands at 4 k-points): 3.8 min on 16 vCPUs (Intel Xeon).", "r²SCAN+rVV10 single point with independent-particle optics (12 atoms, 32 k-points, 183 bands, k·p interpolation between the k-points): 2.9 min on 4 vCPUs (Intel Xeon).", "r²SCAN+rVV10 single point with independent-particle optics (12 atoms, 32 k-points, 1 k-point for the optics, 35 empty bands): 91 s on 4 vCPUs (Intel Xeon).", "Together these used 79 vCPU-minutes."]}}